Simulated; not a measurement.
{"formula": "Hg3AsSe4Br", "space_group": "P6_3mc", "property": "piezoelectric response", "method": {"name": "r²SCAN+rVV10, from the Berry phases and stresses of strained cells, the Born charges and the vibrations at Γ, at 0 K, with the response to a field in r²SCAN", "program": "dft", "known_error": "In our tests of r²SCAN on three crystals like wurtzite, d₃₃ was 2 to 20% from the measured one, and a soft crystal's coefficients, or those whose electrons' and atoms' parts largely cancel, can be much further off."}, "notes": ["The coefficients are the independent ones of one domain, in Voigt's notation, with x along a and y in the plane of a and b. e is for a held strain, and d for a free crystal. Both change sign in the inverted crystal.", "The values leave out spin–orbit coupling.", "The remaining notes are on the crystal's structure and ground state.", "The gap in r²SCAN+rVV10 is typically 20 to 30% too narrow, by our tests."], "caution": "Some of these results are doubtful; see the notes after them.", "structure": {"cell": {"a": 7.768, "c": 9.442}, "sites": [["Hg", "6c", 0.4971, 0.5029, 0], ["As", "2a", 0, 0, 0.02], ["Se", "2b", "1/3", "2/3", 0.1422], ["Se", "6c", 0.1496, 0.8504, 0.3779], ["Br", "2b", "1/3", "2/3", 0.7182]], "relaxed_in": "r²SCAN+rVV10", "starting_structure": "a measured one from the Crystallography Open Database"}, "values": {"largest_longitudinal_e_C_per_m2": 0.16, "largest_longitudinal_d_pC_per_N": 6.5, "largest_shear_d_pC_per_N": 5.4, "size_of_hydrostatic_d_pC_per_N": 5.3, "largest_longitudinal_g_mV_m_per_N": 68.8, "largest_thickness_coupling_k2_percent": 0.9, "largest_shear_thickness_coupling_k2_percent": 0.4, "largest_clamped_film_e31f_C_per_m2": 0.06, "largest_harvesting_figure_GPa": 0.03, "e_C_per_m2": {"e15": 0.0, "e31": 0.07, "e33": 0.16}, "d_pC_per_N": {"d15": 0.3, "d31": -0.6, "d33": 6.5}, "elastic_constants_GPa": {"C11": 72.7, "C12": 31.6, "C13": 20.5, "C33": 28.0, "C44": 12.2}}, "ground_state": {"method": "r²SCAN+rVV10", "program": "dft", "energy_above_hull_meV_per_atom": 0, "magnetic_order": "none"}, "notes_on_the_results": {"notes": ["The longitudinal e is largest in size along c, at +0.16 C/m². Of that, −0.06 comes from the electrons with the atoms held, and +0.22 from the atoms' shifts, to which the vibration at 57 cm⁻¹ (65% Hg, 20% Se and 11% As, by kinetic energy) gives +0.12.", "A plate's most nearly longitudinal thickness vibration has a coupling k² of up to 0.9%, with the plate's normal along c. Along it, the static permittivity with the cell held is 10.5, and the stiffness against stretching is 28 GPa. A shear thickness vibration's k² is up to 0.4%, with the normal along any direction 26° from c. Its motion is along (x, y, z) = (0.72, 0.00, −0.69) if the normal lies between x and z, with an e of 0.07 C/m² in size and a stiffness at zero field of 11.5 GPa. The static permittivity along that normal is 12.4.", "In a film that its substrate holds in the plane, the transverse coefficient e₃₁,f, which is the charge on its faces for a stretch in the plane, is up to 0.06 C/m² in size, with the film's normal along any direction 50° from c. With that normal, e₃₁,f is +0.06 C/m² for a stretch along (x, y, z) = (−0.64, 0.00, 0.77) if the normal lies between x and z, against +0.01 for one across that. Of the +0.06, −0.30 comes from the electrons with the atoms held, and +0.36 from the atoms' shifts, to which the vibration at 139 cm⁻¹ (80% Se and 17% Hg, by kinetic energy) gives +0.23. The harvesting figure e₃₁,f²/ε is under 0.1 GPa.", "In size, the largest longitudinal d is 6.5 pC/N, along c. The largest voltage coefficient g of a plate with electrodes on its faces, which is d over the free crystal's permittivity, both along its normal, is 68.8 mV m/N, along c. The largest shear coefficient of any cut is 5.4 pC/N in size, with the field along any direction 36° from c, and the shear in a plane that contains the field. The hydrostatic coefficient, which is the polarisation that an equal pressure on all sides gives, is 5.3 pC/N in size. For a field along the polar axis, in whichever sense gives the larger result, the least of the three principal strain coefficients is −0.6 pC/N. That is no further from zero than its error of 0.8 pC/N, so its sign isn't settled.", "The lowest vibration at Γ, at 20 cm⁻¹, is too near zero to tell whether the crystal would distort."]}, "run_times": {"this_property": ["r²SCAN+rVV10 finite-difference Γ-point phonons with their ground state (18 atoms, 48 k-points): 3.0 min on 16 vCPUs (Intel Xeon).", "r²SCAN DFPT permittivity and Born charges with their ground state (18 atoms, 48 k-points, 100-point k-mesh for the density and further k-points of its own for the field's response): 75 s on 16 vCPUs (AMD EPYC).", "r²SCAN+rVV10 single point with Berry-phase polarisation, 3 runs (18 atoms, 100 k-points): 57 to 59 s each on 4 vCPUs (Intel Xeon), summing to 2.9 min.", "r²SCAN+rVV10 single point with Berry-phase polarisation, 2 runs (18 atoms, 100 k-points): 38 to 43 s each on 16 vCPUs (Intel Xeon).", "Together these used 1.7 vCPU-hours."]}}